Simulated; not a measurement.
{"formula": "Cs3TiCl7", "space_group": "P4/mbm", "property": "electric field gradients and quadrupole couplings", "method": {"name": "r²SCAN+rVV10", "program": "dft", "known_error": "In our tests on 74 crystals, 83 quadrupole couplings of various elements lay typically 10% from the measured ones, and within 25% four times in five, though small ones can be far off."}, "notes": ["The gradients are for atoms at rest. Vzz is the tensor's principal value of largest size. A coupling is the size of eQVzz/h, for the isotope's tabulated quadrupole moment Q (Stone, IAEA, INDC(NDS)-0833, 2021). A site's number counts its element's sites in the structure's order.", "The remaining notes are on the crystal's structure and ground state.", "The gap of a halide in r²SCAN+rVV10 is typically 25 to 35% too narrow, by our tests."], "values": {"sites": {"Cs1": {"Vzz_1e21_V_per_m2": -4.81, "asymmetry": 0.0, "isotope": "133Cs", "quadrupole_coupling_size_MHz": 0.399, "highest_NQR_line_MHz": 0.086}, "Cs2": {"Vzz_1e21_V_per_m2": -1.02, "asymmetry": 0.64, "isotope": "133Cs", "quadrupole_coupling_size_MHz": 0.084, "highest_NQR_line_MHz": 0.017}, "Ti": {"Vzz_1e21_V_per_m2": -0.57, "asymmetry": 0.59, "isotope": "49Ti", "quadrupole_coupling_size_MHz": 3.39, "highest_NQR_line_MHz": 0.699}, "Cl1": {"Vzz_1e21_V_per_m2": 0.25, "asymmetry": 0.0, "Vzz_axis": "along c (towards a neighbouring Cs)", "isotope": "35Cl", "quadrupole_coupling_size_MHz": 0.501, "highest_NQR_line_MHz": 0.251}, "Cl2": {"Vzz_1e21_V_per_m2": 7.48, "asymmetry": 0.05, "Vzz_axis": "at right angles to c (towards a neighbouring Ti)", "isotope": "35Cl", "quadrupole_coupling_size_MHz": 14.8, "highest_NQR_line_MHz": 7.39}, "Cl3": {"Vzz_1e21_V_per_m2": 8.46, "asymmetry": 0.09, "Vzz_axis": "towards a neighbouring Ti", "isotope": "35Cl", "quadrupole_coupling_size_MHz": 16.7, "highest_NQR_line_MHz": 8.37}}}, "structure": {"cell": {"a": 9.866, "c": 7.158}, "sites": [["Cs", "2a", 0, 0, 0], ["Cs", "4h", 0.178, 0.678, 0.5], ["Ti", "2d", 0, 0.5, 0], ["Cl", "2b", 0, 0, 0.5], ["Cl", "4g", 0.1675, 0.6675, 0], ["Cl", "8k", 0.3817, 0.8817, 0.2326]], "relaxed_in": "r²SCAN+rVV10", "starting_structure": "a calculated one from the Alexandria database"}, "ground_state": {"method": "r²SCAN+rVV10", "program": "dft", "energy_above_hull_meV_per_atom": 32, "magnetic_order": "none"}, "notes_on_the_results": {"notes": ["By Löwdin's projections, Cl1's p orbital along the axis of Vzz holds 1.85 electrons, and the two across it 1.85 each on average; Cl2's p orbital along the axis of Vzz holds 1.71 electrons, and the two across it 1.83 each on average; Cl3's p orbital along the axis of Vzz holds 1.70 electrons, and the two across it 1.84 each on average. These counts move charge from anions to cations, so they compare only between sites with like neighbours, and to about 0.03 electron. In our tests an imbalance of under 0.2 electron followed the gradient poorly."]}, "run_times": {"this_property": ["r²SCAN+rVV10 single point with electric field gradients (22 atoms, 54 k-points): 82 s on 4 vCPUs (Intel Xeon).", "r²SCAN+rVV10 single point (22 atoms, 54 k-points): 28 s on 4 vCPUs (AMD EPYC).", "Together these used 7.3 vCPU-minutes."]}}